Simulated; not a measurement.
{"formula": "CsCd5Cl11", "space_group": "C2/m", "property": "relaxed structure and formation energy", "method": {"name": "r²SCAN+rVV10", "program": "dft"}, "notes": ["A learned potential took the relaxation's first steps, and DFT finished it. No distortion of lower symmetry was looked for, except any that an order of spins or orbitals brings, so the crystal may be unstable against one.", "The hull is built from a list of measured and predicted phases of these elements, in the same method. Most of those were relaxed by a learned potential and then loosely by DFT, which in a few left the potential's cell as it was.", "A label such as Cd1 counts that element's sites, in the structure's order.", "The formation energy is relative to bcc Cs, hcp Cd and Cl₂ molecules.", "Our list of phases has no other structure of this formula, so none was compared.", "The gap of a halide in r²SCAN+rVV10 is typically 25 to 35% too narrow, by our tests."], "values": {"formation_energy_eV_per_atom": -1.491, "energy_above_hull_meV_per_atom": 66, "cohesive_energy_eV_per_atom": 2.78, "band_gap_eV": 3.62, "gap_is_direct": false, "least_direct_gap_eV": 3.78, "density_g_per_cm3": 3.86, "volume_Å3_per_atom": 27.45, "magnetic_order": "none", "dimensions_of_bonding": 3, "is_polar": false, "nearest_neighbours_Å": {"Cd–Cl": 2.46, "Cs–Cl": 3.46}, "neighbours": {"Cs": "10 Cl (4 at 3.46, 4 at 3.71 and 2 at 3.74 Å)", "Cd1": "6 Cl (4 at 2.61 and 2 at 2.68 Å) [CdCl₆ octahedron, angles 86 to 94°]", "Cd2": "6 Cl at 2.46 to 3.15 Å", "Cl1": "4 Cd at 2.84 Å and 2 Cs at 3.74 Å", "Cl2": "3 Cd (2 at 2.65 and 1 at 2.68 Å)", "Cl3": "3 Cd (1 at 2.47, 1 at 2.69 and 1 at 3.15 Å, the nearest two 93° apart) and 1 Cs at 3.71 Å", "Cl4": "2 Cd at 2.46 and 2.61 Å (92° apart) and 1 Cs at 3.46 Å"}, "shortest_distances_of_other_pairs_Å": {"Cd–Cd": 3.64}, "lowest_mixture_of_other_formulas": [{"formula": "CdCl2", "space_group": "R-3m", "share_of_atoms": 0.706, "formation_energy_eV_per_atom": -1.429, "structure_is_from": "the Materials Project"}, {"formula": "CsCdCl3", "space_group": "P6_3/mmc", "share_of_atoms": 0.294, "formation_energy_eV_per_atom": -1.864, "structure_is_from": "the Materials Project"}], "energy_above_that_mixture_meV_per_atom": 66}, "structure": {"cell": {"a": 9.768, "b": 13.902, "c": 7.482, "beta": 113.28}, "sites": [["Cs", "2a", 0, 0, 0], ["Cd", "2b", 0, 0.5, 0], ["Cd", "8j", 0.2156, 0.1482, 0.6414], ["Cl", "2c", 0, 0, 0.5], ["Cl", "4i", 0.3752, 0, 0.6109], ["Cl", "8j", 0.0766, 0.2164, 0.3144], ["Cl", "8j", 0.1972, 0.372, 0.0043]], "relaxed_in": "r²SCAN+rVV10", "before_relaxation": {"source": "a calculated one from the Alexandria database", "space_group": "C2/m", "cell": {"a": 9.979, "b": 14.111, "c": 8.27, "beta": 114.81}, "sites": [["Cs", "2a", 0, 0, 0], ["Cd", "2b", 0, 0.5, 0], ["Cd", "8j", 0.2245, 0.1447, 0.6291], ["Cl", "2c", 0, 0, 0.5], ["Cl", "4i", 0.3953, 0, 0.6338], ["Cl", "8j", 0.0818, 0.2134, 0.3268], ["Cl", "8j", 0.2041, 0.3719, 0.0436]]}}, "notes_on_the_results": {"notes": ["Through its 6 Cl, Cd1 shares edges with 4 Cd. Through its 6 Cl, Cd2 shares a face with 1 Cd, edges with 3 Cd, and corners with 3 Cd (Cd–Cl–Cd 150 to 180°). That count leaves out Cs.", "No moments survive from a start with parallel spins.", "The band gap is indirect, from the zone-boundary point k = (0, 1, 0.5) to Γ. The least direct gap lies at Γ. Here k is in the reciprocal axes of the conventional cell."], "on_the_method": {"known_error": "On compounds with a large volume per atom in our tests, it missed measured formation enthalpies by 0.06 eV per atom and volumes by 1.7% on average. Its competing phases and elements may have used any of our builds. Put on one zero, their energies agreed within 0.13 meV per atom in nine of ten, but about one magnetic run in fifty ended in another state."}}, "run_times": {"relaxation_and_ground_state": ["The learned potential PET-MAD, first guess at the structure, which DFT may not use (17 atoms): 11 s on 4 vCPUs (Intel Xeon).", "r²SCAN+rVV10 single point, 2 runs (17 atoms): 13 s (80 k-points) and 20 s (3×3×3 k-mesh, spin-polarised) on 16 vCPUs (Intel Xeon).", "r²SCAN+rVV10 relaxation, 2 runs (17 atoms, 3×3×3 k-mesh): 6 s (2 steps) and 23 s (8 steps) on 16 vCPUs.", "r²SCAN+rVV10 single point with band energies, 2 runs (17 atoms, 3×3×3 k-mesh): 9 s (bands at 21 k-points) and 20 s (bands at 70 k-points) on 16 vCPUs (Intel Xeon).", "Together these used 25 vCPU-minutes."]}}